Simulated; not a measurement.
{"formula": "SrPd2SnP", "space_group": "P4/nmm", "property": "relaxed structure and formation energy", "method": {"name": "r²SCAN", "program": "dft", "known_error": "On compounds other than oxides and halides in our tests, it missed measured formation enthalpies by 0.06 eV per atom and volumes by 1.6% on average. Its competing phases and elements may have used any of our builds. Put on one zero, their energies agreed within 0.13 meV per atom in nine of ten, but about one magnetic run in fifty ended in another state."}, "notes": ["A learned potential took the relaxation's first steps, and DFT finished it. No distortion of lower symmetry was looked for, except any that an order of spins or orbitals brings, so the crystal may be unstable against one.", "The values with spin–orbit coupling rest on a further run, with no atom moved. All the others leave it out.", "The hull is built from a list of measured and predicted phases of these elements, in the same method. Most of those were relaxed by a learned potential and then loosely by DFT, which in a few left the potential's cell as it was.", "In our tests the cohesive energies of 22 transition metals missed by 0.4 eV per atom on average, and a compound carries its elements' errors in proportion.", "The states at the Fermi level are averaged over about 0.1 eV.", "A label such as Pd1 counts that element's sites, in the structure's order.", "Our list of phases has no other structure of this formula, so none was compared.", "r²SCAN puts grey tin, the reference for Sn, about 0.1 eV per atom too far below white tin, the metal (against the real difference in Mehl et al., arXiv:2010.07168). So a metal's formation energy can be about 0.1 eV too high for each Sn atom, as our fit to measured intermetallics also finds, with a wide scatter. That changes its energy above the hull only where elemental Sn is a competing phase."], "structure": {"origin_choice": 2, "cell": {"a": 4.372, "c": 10.584}, "sites": [["Sr", "2c", 0.25, 0.25, 0.2277], ["Pd", "2a", 0.75, 0.25, 0], ["Pd", "2c", 0.25, 0.25, 0.6579], ["Sn", "2b", 0.75, 0.25, 0.5], ["P", "2c", 0.25, 0.25, 0.8833]], "relaxed_in": "r²SCAN", "before_relaxation": {"source": "a calculated one from the Open Quantum Materials Database", "space_group": "P4/nmm", "origin_choice": 2, "cell": {"a": 4.396, "c": 10.694}, "sites": [["Sr", "2c", 0.25, 0.25, 0.2273], ["Pd", "2a", 0.75, 0.25, 0], ["Pd", "2c", 0.25, 0.25, 0.6601], ["Sn", "2b", 0.75, 0.25, 0.5], ["P", "2c", 0.25, 0.25, 0.884]]}}, "values": {"formation_energy_eV_per_atom": -0.815, "energy_above_hull_meV_per_atom": 57, "cohesive_energy_eV_per_atom": 4.14, "band_gap_eV": 0.0, "states_at_fermi_level_per_eV_per_atom": 0.47, "unenhanced_sommerfeld_coefficient_mJ_per_K2_per_mol_of_atoms": 1.11, "density_g_per_cm3": 7.39, "volume_Å3_per_atom": 20.23, "magnetic_order": "none", "formation_energy_with_spin_orbit_eV_per_atom": -0.812, "band_gap_with_spin_orbit_eV": 0.0, "states_at_fermi_level_with_spin_orbit_per_eV_per_atom": 0.47, "dimensions_of_bonding": 3, "is_polar": false, "nearest_neighbours_Å": {"Pd–P": 2.39, "Pd–Sn": 2.75, "Sr–Pd": 3.25}, "neighbours": {"Sr": "8 Pd (4 at 3.25 and 4 at 3.32 Å), 4 P at 3.31 Å and 4 Sn at 3.62 Å [1 more P at 3.65 Å]", "Pd1": "4 P at 2.51 Å, 4 Pd at 3.09 Å and 4 Sr at 3.25 Å [PdP₄ tetrahedron, angles 104 to 121°]", "Pd2": "1 P at 2.39 Å, 4 Sn at 2.75 Å and 4 Sr at 3.32 Å", "Sn": "4 Pd at 2.75 Å, 4 Sn at 3.09 Å and 4 Sr at 3.62 Å [distorted cuboctahedron]", "P": "5 Pd (1 at 2.39 and 4 at 2.51 Å) and 4 Sr at 3.31 Å"}, "lowest_mixture_of_other_formulas": [{"formula": "SrPdP", "space_group": "P6_3/mmc", "share_of_atoms": 0.6, "formation_energy_eV_per_atom": -1.117, "structure_is_by_analogy": true}, {"formula": "PdSn", "space_group": "Pnma", "share_of_atoms": 0.4, "formation_energy_eV_per_atom": -0.503, "structure_is_from": "the Materials Project"}], "energy_above_that_mixture_meV_per_atom": 57}, "notes_on_the_results": {"notes": ["Through its 4 P, Sr shares edges with 4 Sr and 4 Pd, and corners with 4 Sr (Sr–P–Sr 138°) and 12 Pd. Through its 4 P, Pd1 shares edges with 4 Sr and 4 Pd, and corners with 8 Sr and 8 Pd (Pd–P–Pd 119 to 121°). Through its 1 P, Pd2 shares corners with 4 Sr and 4 Pd (Pd–P–Pd 119°). That count leaves out Sn.", "The formation energy is relative to fcc Sr (ferromagnetic in r²SCAN, unlike the real metal; the moments lower that metal by about 8 meV per Sr atom), fcc Pd (ferromagnetic in r²SCAN, unlike the real metal; the moments lower that metal by about 10 meV per Pd atom), grey Sn and black P (measured enthalpies usually start from red P or else from white P, which lies higher).", "No lower state came from starting with parallel or opposed spins."]}, "run_times": {"relaxation_and_ground_state": ["The learned potential PET-MAD, first guess at the structure, which DFT may not use (10 atoms): 12 s on 4 vCPUs (AMD EPYC).", "r²SCAN single point, 9 runs (10 atoms): from 10 s (200 k-points, light settings) to 24 s (192 k-points, spin-polarised, light settings) on 4 vCPUs (AMD EPYC), summing to 2.6 min.", "r²SCAN single point, 3 runs (20 atoms, spin-polarised, light settings): from 12 s (98 k-points) to 22 s (96 k-points) on 16 vCPUs (AMD EPYC), summing to 47 s.", "r²SCAN relaxation, 2 runs (10 atoms, 5 steps): 9 s (196 k-points) and 14 s (432 k-points) on 16 vCPUs (AMD EPYC).", "r²SCAN single point with band energies (10 atoms, 256 k-points, bands at 121 k-points): 12 s on 16 vCPUs (AMD EPYC).", "r²SCAN single point with density of states (10 atoms, 147 k-points, 1,176-point k-mesh for the density of states): 8 s on 16 vCPUs (AMD EPYC).", "r²SCAN+SOC single point with density of states (10 atoms, 147 k-points, 1,176-point k-mesh for the density of states): 27 s on 16 vCPUs (AMD EPYC).", "Together these used 42 vCPU-minutes."]}}